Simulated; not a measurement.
{"material": "amorphous Ta₀.₇Sc₀.₃O₂.₂ on GaN", "family": "amorphous insulators on GaN and silicon carbide", "design": {"channel": "GaN", "host": "Ta", "guest": "Sc", "share": 0.3, "nitrogen": 0}, "what": "one cell of amorphous Ta₀.₇Sc₀.₃O₂.₂", "formula": "Sc9Ta21O66", "method": "Quenched from the melt with the learned potential PET-MAD, which also gave the vibrations, and relaxed with its cell in r²SCAN (our DFT code). The gap with vibrations is from one snapshot, so its difference from the gap at rest is noisy. A gap is at Γ. It passes over one filled level for every 20 anions, and up to as many empty ones that are spread over fewer than ten atoms. The optical permittivity is from r²SCAN in VASP.", "check_against_measurements": {"summary": "Barriers for holes were compared with 18 photoemission values from three groups, mostly of simple oxides on GaN. A change of insulator within one group's values was 0.63 eV off, against 1.03 eV for predicting no change, but among the metal oxides alone it was hardly better than predicting no change. Barriers for electrons failed the same check (1.6 eV off, no better than no change), and oxynitrides, the interface's own dipole and the other properties are unchecked.", "properties": {"barrier for holes": {"bar": "missed, with an error in a change of 0.63 eV, where 0.5 was allowed and predicting no change gives 1.03", "least_change_taken_as_resolved": "0.65 eV"}}, "failed": {"barrier for electrons": "an error in a change of 1.63 eV, against a bar of 0.50 and 1.60 for predicting no change"}}, "known_limit": "Against 12 measured cases on GaN and SiC, ten of this method's conduction edges were within about 0.8 eV, as often high as low. MgO's was about 3 eV too low, and that of an oxide of Al and Ti 1.5 eV too high. So a change in the barrier for electrons between insulators was no better than predicting none.", "caveats": ["By our own rule, a cell is partly crystallised if its cations' strongest Bragg peak is over half a perfect crystal's. Glassy ones have 0.15 to 0.4 of it, and some lie between.", "The hybrid's gaps of these glasses can miss those of real films by about 2 eV either way. Silica's is 9.9 eV against a measured 8.9 (Afanas'ev and Stesmans, 2000), and MgO's barriers on GaN are 2.3 eV for holes and 0.1 for electrons, against a measured 1.2 and 2.8 (Supardan and colleagues, 2019)."], "quench_ps": 14.1, "partly_crystallised": false, "density_g_cm3": 6.051, "optical_permittivity_zz": 3.883, "gap_ev": {"r2scan": 4.222, "hse06": 5.308, "dielectric_dependent_pbe0": 6.146, "dielectric_dependent_pbe0_with_vibrations": 5.873}, "cations": {"Sc": {"anions_around": 5.778, "median_bond_angstrom": 2.115}, "Ta": {"anions_around": 5.429, "median_bond_angstrom": 1.955}}, "largest_force_left_ev_angstrom": 0.049, "structure_from_learned_potential": {"lattice_angstrom": [[11.341, 0.0, 0.0], [0.0, 11.341, 0.0], [0.0, 0.0, 11.341]], "sites_fractional": [["O", 0.1073, 0.541, 0.4156], ["Sc", 0.962, 0.223, 0.2382], ["O", 0.5845, 0.3469, 0.3245], ["O", 0.4162, 0.4657, 0.6015], ["Ta", 0.754, 0.1475, 0.7113], ["O", 0.9924, 0.0427, 0.248], ["O", 0.6935, 0.7261, 0.4678], ["Ta", 0.2437, 0.3018, 0.2302], ["O", 0.5805, 0.1674, 0.6779], ["O", 0.6291, 0.7306, 0.1486], ["O", 0.9135, 0.7106, 0.3316], ["O", 0.6151, 0.3786, 0.534], ["O", 0.7193, 0.9153, 0.3218], ["O", 0.9991, 0.8726, 0.1011], ["Sc", 0.749, 0.9003, 0.5159], ["Ta", 0.1033, 0.0076, 0.1144], ["O", 0.4848, 0.6374, 0.917], ["O", 0.7825, 0.7952, 0.6643], ["Ta", 0.2434, 0.7794, 0.6796], ["O", 0.7418, 0.1773, 0.516], ["O", 0.0063, 0.4412, 0.6396], ["O", 0.582, 0.2522, 0.0137], ["Ta", 0.0623, 0.6935, 0.4201], ["Ta", 0.992, 0.231, 0.9239], ["Ta", 0.5024, 0.3207, 0.6625], ["O", 0.5778, 0.9144, 0.5412], ["O", 0.8353, 0.5877, 0.8264], ["O", 0.9194, 0.2172, 0.066], ["O", 0.4622, 0.8874, 0.2475], ["O", 0.8532, 0.6665, 0.0746], ["O", 0.1752, 0.2703, 0.527], ["O", 0.4238, 0.2663, 0.5094], ["Ta", 0.0223, 0.0559, 0.4715], ["Sc", 0.4784, 0.9945, 0.6636], ["O", 0.7819, 0.2522, 0.2688], ["Ta", 0.7172, 0.6852, 0.7511], ["O", 0.0923, 0.3465, 0.2868], ["O", 0.9658, 0.2082, 0.4279], ["Ta", 0.4435, 0.5626, 0.78], ["O", 0.555, 0.6674, 0.6898], ["O", 0.711, 0.7739, 0.8983], ["O", 0.3237, 0.1847, 0.3128], ["O", 0.1443, 0.7699, 0.5498], ["O", 0.1554, 0.2768, 0.9027], ["Ta", 0.8751, 0.452, 0.7301], ["O", 0.3411, 0.671, 0.1585], ["O", 0.5785, 0.0066, 0.0821], ["O", 0.1479, 0.177, 0.1483], ["Ta", 0.6174, 0.8863, 0.1943], ["Ta", 0.3156, 0.2937, 0.9218], ["Ta", 0.2876, 0.1641, 0.4828], ["O", 0.924, 0.9253, 0.4381], ["O", 0.3811, 0.1537, 0.9739], ["O", 0.3899, 0.833, 0.6388], ["O", 0.7858, 0.3157, 0.7027], ["Sc", 0.0289, 0.9814, 0.7933], ["Ta", 0.8054, 0.6072, 0.4614], ["O", 0.9375, 0.377, 0.8713], ["Sc", 0.6535, 0.3265, 0.1483], ["O", 0.8533, 0.4247, 0.4517], ["Ta", 0.7324, 0.3069, 0.4233], ["Sc", 0.8962, 0.8829, 0.2584], ["O", 0.7813, 0.9111, 0.1062], ["O", 0.5118, 0.5865, 0.4187], ["Ta", 0.5487, 0.0976, 0.9513], ["Sc", 0.045, 0.3807, 0.4735], ["O", 0.9379, 0.8564, 0.866], ["Sc", 0.5066, 0.7486, 0.5101], ["Ta", 0.4688, 0.4344, 0.4283], ["Ta", 0.3115, 0.798, 0.2553], ["O", 0.761, 0.5525, 0.6252], ["O", 0.3348, 0.0671, 0.6028], ["O", 0.4893, 0.9958, 0.8346], ["O", 0.7815, 0.4338, 0.0966], ["Ta", 0.846, 0.8096, 0.9912], ["O", 0.9393, 0.6618, 0.5395], ["O", 0.806, 0.0103, 0.6483], ["Ta", 0.7241, 0.5774, 0.1463], ["O", 0.6962, 0.1066, 0.8633], ["O", 0.7448, 0.5564, 0.3044], ["O", 0.1459, 0.78, 0.3019], ["O", 0.5576, 0.4319, 0.7757], ["Sc", 0.4163, 0.546, 0.0569], ["O", 0.0503, 0.0453, 0.6279], ["O", 0.2414, 0.9322, 0.1537], ["O", 0.2904, 0.6328, 0.7409], ["O", 0.3137, 0.3671, 0.0898], ["O", 0.0772, 0.0579, 0.9533], ["O", 0.1759, 0.8786, 0.7848], ["O", 0.3357, 0.4173, 0.3258], ["O", 0.5696, 0.4987, 0.124], ["O", 0.1756, 0.0427, 0.4168], ["O", 0.919, 0.1434, 0.8039], ["O", 0.3611, 0.7623, 0.406], ["O", 0.3757, 0.2728, 0.7658], ["O", 0.3573, 0.4604, 0.8992]]}, "structure_after_r2scan": {"lattice_angstrom": [[11.199, 0.156, -0.417], [0.156, 11.38, 0.033], [-0.417, 0.033, 11.346]], "sites_fractional": [["O", 0.0656, 0.5242, 0.3925], ["Sc", 0.9232, 0.2639, 0.2225], ["O", 0.5815, 0.3404, 0.3243], ["O", 0.4321, 0.478, 0.601], ["Ta", 0.7589, 0.1387, 0.73], ["O", 0.0032, 0.0783, 0.2536], ["O", 0.6848, 0.7477, 0.4622], ["Ta", 0.2462, 0.3081, 0.2209], ["O", 0.5811, 0.1573, 0.6875], ["O", 0.6438, 0.7192, 0.1475], ["O", 0.9278, 0.7709, 0.301], ["O", 0.6147, 0.3435, 0.5345], ["O", 0.7086, 0.9286, 0.3216], ["O", 0.9898, 0.9008, 0.1068], ["Sc", 0.7544, 0.9075, 0.5276], ["Ta", 0.1034, 0.0284, 0.1228], ["O", 0.5073, 0.6345, 0.908], ["O", 0.7939, 0.7789, 0.6661], ["Ta", 0.2352, 0.7819, 0.6562], ["O", 0.7494, 0.148, 0.5351], ["O", 0.99, 0.445, 0.6524], ["O", 0.5401, 0.2634, 0.0047], ["Ta", 0.0466, 0.6862, 0.3897], ["Ta", 0.0237, 0.2237, 0.929], ["Ta", 0.5082, 0.3153, 0.6688], ["O", 0.5824, 0.9208, 0.5559], ["O", 0.8224, 0.5754, 0.8452], ["O", 0.9459, 0.2011, 0.0641], ["O", 0.4634, 0.8697, 0.2353], ["O", 0.8681, 0.6529, 0.0727], ["O", 0.1413, 0.2607, 0.519], ["O", 0.4034, 0.2867, 0.5179], ["Ta", 0.0171, 0.0889, 0.4729], ["Sc", 0.4791, 0.9907, 0.6714], ["O", 0.7524, 0.2155, 0.2666], ["Ta", 0.7172, 0.6906, 0.7635], ["O", 0.0898, 0.3406, 0.2533], ["O", 0.9292, 0.2367, 0.4185], ["Ta", 0.4484, 0.5596, 0.7716], ["O", 0.5544, 0.6778, 0.6894], ["O", 0.7222, 0.7863, 0.9006], ["O", 0.3156, 0.1916, 0.3235], ["O", 0.1312, 0.7591, 0.522], ["O", 0.1787, 0.2812, 0.8966], ["Ta", 0.8662, 0.4435, 0.7484], ["O", 0.3495, 0.6703, 0.1348], ["O", 0.5719, 0.0197, 0.0961], ["O", 0.1861, 0.1801, 0.1183], ["Ta", 0.6184, 0.8789, 0.1898], ["Ta", 0.3437, 0.2904, 0.9304], ["Ta", 0.2754, 0.1717, 0.4869], ["O", 0.9107, 0.9674, 0.4427], ["O", 0.3759, 0.1282, 0.9462], ["O", 0.3778, 0.8447, 0.6211], ["O", 0.7796, 0.3079, 0.7143], ["Sc", 0.008, 0.9756, 0.7865], ["Ta", 0.7595, 0.597, 0.4757], ["O", 0.9499, 0.3713, 0.8854], ["Sc", 0.6369, 0.3217, 0.1512], ["O", 0.8175, 0.4169, 0.4551], ["Ta", 0.7338, 0.274, 0.4281], ["Sc", 0.8853, 0.9341, 0.2587], ["O", 0.7715, 0.9083, 0.1041], ["O", 0.5627, 0.5679, 0.4361], ["Ta", 0.5486, 0.0914, 0.9511], ["Sc", 0.0118, 0.3941, 0.4869], ["O", 0.9508, 0.8425, 0.8814], ["Sc", 0.5125, 0.756, 0.5138], ["Ta", 0.4769, 0.4301, 0.4316], ["Ta", 0.3129, 0.7814, 0.2445], ["O", 0.7483, 0.5455, 0.6387], ["O", 0.3399, 0.0859, 0.6128], ["O", 0.5165, 0.9736, 0.8427], ["O", 0.8019, 0.4053, 0.1451], ["Ta", 0.8639, 0.8077, 0.0065], ["O", 0.9108, 0.6497, 0.499], ["O", 0.8193, 0.9913, 0.6934], ["Ta", 0.7443, 0.5712, 0.1475], ["O", 0.7029, 0.1217, 0.8846], ["O", 0.7734, 0.5796, 0.3046], ["O", 0.161, 0.7218, 0.2805], ["O", 0.5695, 0.4293, 0.7769], ["Sc", 0.4307, 0.5511, 0.0407], ["O", 0.0358, 0.0686, 0.63], ["O", 0.2282, 0.9298, 0.18], ["O", 0.2944, 0.6409, 0.7267], ["O", 0.3307, 0.3705, 0.0884], ["O", 0.0864, 0.0488, 0.9498], ["O", 0.1579, 0.8758, 0.7546], ["O", 0.3415, 0.4272, 0.3212], ["O", 0.5899, 0.4939, 0.1149], ["O", 0.1717, 0.0426, 0.4337], ["O", 0.9285, 0.1499, 0.8094], ["O", 0.3744, 0.743, 0.3967], ["O", 0.3866, 0.2795, 0.7678], ["O", 0.368, 0.4649, 0.8892]]}, "run_times": ["r²SCAN and HSE06 on the channel's crystal in our DFT code (4 atoms): 11 s on 16 vCPUs (Intel Xeon).", "melt, quench and vibrations of the glass with PET-MAD, 6 runs (96 atoms): 1,505 to 1,688 s each on 4 vCPUs (AMD EPYC).", "r²SCAN relaxation of the glass in our DFT code, 6 runs (96 atoms): 323 to 549 s each on 16 vCPUs (Intel Xeon).", "levels of the glass in our DFT code, once with HSE06 and twice with dielectric-dependent PBE0, 6 runs (96 atoms): 288 to 812 s each on 16 vCPUs (Intel Xeon).", "melt and quench of the insulator on the channel with PET-MAD, 10 runs (286 atoms): 1,160 to 1,697 s each on 16 vCPUs (AMD EPYC).", "r²SCAN relaxation of the stack in our DFT code, 10 runs (376 atoms): 507 to 1,589 s each on 16 vCPUs (Intel Xeon)."]}